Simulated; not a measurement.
{"formula": "BaAu3Al2", "space_group": "Cmcm", "property": "Mössbauer parameters", "of": {"nucleus": "197Au"}, "method": {"name": "r²SCAN", "program": "dft", "known_error": "Those of linear gold(I) were 11 to 38% too small, and those of square-planar gold(III) up to 1.9 mm/s off, most of all where the measured one is near zero."}, "notes": ["Spin–orbit coupling is left out, which can move the gradients at and beside Au. In our tests it moved some heavy elements' by next to nothing, and Bi's in Bi₂Se₃ by over half.", "Where the asymmetry is near 1, the signs and Vzz's axis say little.", "The line was fitted to shifts from −1.47 to +2.45 mm/s, so one outside that range may be further off."], "values": {"sites": {"Au1": {"isomer_shift_mm_per_s": null, "quadrupole_splitting_mm_per_s": -2.07, "Vzz_1e21_V_per_m2": -18.8, "asymmetry": 0.49, "Vzz_axis": "along a"}, "Au2": {"isomer_shift_mm_per_s": null, "quadrupole_splitting_mm_per_s": 3.18, "Vzz_1e21_V_per_m2": 26.2, "asymmetry": 0.95, "Vzz_axis": "at 86° to its shortest bond (to Al)"}}}, "structure": {"cell": {"a": 11.115, "b": 8.397, "c": 5.591}, "sites": [["Ba", "4c", 0, 0.1689, 0.25], ["Au", "4c", 0, 0.5759, 0.25], ["Au", "8g", 0.197, 0.7907, 0.25], ["Al", "8e", 0.3054, 0, 0]], "relaxed_in": "r²SCAN", "starting_structure": "a calculated one from the Alexandria database"}, "ground_state": {"method": "r²SCAN", "program": "dft", "energy_above_hull_meV_per_atom": 0, "magnetic_order": "none"}, "notes_on_the_results": {"notes": ["The parameters are for atoms at rest. Velocities are for the γ ray of 77.3 keV. The splitting has the sign of eQVzz, for the ground level's tabulated quadrupole moment Q of +547 mb (Stone, IAEA, INDC(NDS)-0833, 2021). A site's number counts its element's sites in the structure's order.", "At Au1 the isomer shift comes out as +3.70 mm/s.", "At Au2 the isomer shift comes out as +4.40 mm/s.", "By Löwdin's projections in the DFT code, Au1's d orbitals hold 9.62 electrons, and dxy + dx²−y² − (dxz + dyz)/2 − dz² is +0.08, with z along the axis of Vzz; Au2's d orbitals hold 9.63 electrons, and dxy + dx²−y² − (dxz + dyz)/2 − dz² is −0.08, with z along the axis of Vzz. These counts move charge from anions to cations, so they compare only between sites with like neighbours, and to about 0.03 electron. A positive imbalance makes Vzz more positive, but uneven p orbitals, which aren't counted, often outweigh it.", "The isomer shift is against a source in Pt, from the density at the nucleus by a straight line that is fitted to the measured shifts of 12 sites. It misses those by nearly a fifth of their range, so the shift isn't given as a value."]}, "run_times": {"this_property": ["r²SCAN single point with electric field gradients (12 atoms, 720 k-points): 94 s on 4 vCPUs (Intel Xeon).", "r²SCAN single point with electric field gradients on a coarser k-mesh as a check (12 atoms, 360 k-points): 61 s on 4 vCPUs (Intel Xeon).", "r²SCAN single point (12 atoms, 360 k-points): 14 s on 16 vCPUs (AMD EPYC).", "Together these used 14 vCPU-minutes."]}}